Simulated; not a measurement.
{"formula": "Bi2O2S", "space_group": "Pnnm", "property": "phonon spectrum", "method": {"name": "harmonic phonons by finite displacements in r²SCAN", "program": "The DFT code for the forces and phonopy 4.13 for the dynamical matrices, with our own scripts for the force constants, their interpolation and the sums", "known_error": "In our tests of r²SCAN on insulators without moments, the highest optical frequency at Γ, without any longitudinal shift, was typically 1.3% from the measured one (91 crystals) and the entropy at 298 K 1.2% (62), with nine in ten within about 6 and 4%, but one soft polar mode was 30% too low. Those tests had phonopy's usual interpolation, and not this one, which hasn't been tested against measurement. It's least sure for the softest sound waves, which it can make too stiff or too soft, and so for the displacements, above all in layers, chains or molecules."}, "notes": ["The force constants are from frozen waves at 10 distinct wavevectors, on a superlattice that is at least 10 Å across. 2 further waves were calculated apart, and the interpolation doesn't use them.", "The LO–TO splitting is from Born charges and ε∞ found by perturbation theory with r²SCAN.", "The sums over the modes are given whether or not the crystal survives to each temperature, and leave out anharmonicity and thermal expansion.", "An instability between the calculated wavevectors could be missed, as could a weak one to a uniform strain.", "The Debye temperature is that of a Debye spectrum with the same mean frequency, and can lie far from the usual one, which rests on the sound waves.", "Wavevectors q are in the reciprocal axes of the conventional cell.", "The vibrations are calculated without spin–orbit coupling, which can shift them with such heavy atoms.", "The remaining notes are on the crystal's structure and ground state.", "Without spin–orbit coupling, the gap in r²SCAN of a compound of Pb, Bi or Po can be far wider than the real one, as it is in PbTe and Bi₂Te₃.", "With spin–orbit coupling a gap in r²SCAN is usually too narrow, so it needn't be nearer the real one than the gap without."], "values": {"has_imaginary_modes": false, "highest_frequency_cm-1": 546, "optical_frequencies_at_gamma_cm-1": [17, 30, 37, 41, 47, 62, 64, 71, 78, 82, 118, 124, 147, 164, 229, 264, 272, 277, 283, 388, 391, 391, 428, 433, 438, 481, 546], "frequencies_at_zone_boundary_cm-1": {"q = (0, 1/2, 0)": [13, 13, 22, 22, 43, 43, 51, 51, 68, 68, 86, 86, 99, 99, 157, 157, 234, 234, 269, 269, 280, 280, 390, 390, 427, 427, 435, 435, 546, 546], "q = (0, 1/2, 1/2)": [24, 24, 54, 54, 55, 55, 72, 72, 89, 89, 135, 135, 141, 141, 154, 154, 183, 183, 330, 330, 332, 332, 406, 406, 416, 416, 423, 423, 426, 426], "q = (0, 0, 1/2)": [31, 31, 44, 44, 57, 57, 81, 81, 86, 86, 136, 136, 141, 141, 166, 166, 171, 171, 330, 330, 332, 332, 408, 408, 413, 413, 424, 424, 425, 425], "q = (1/2, 0, 1/2)": [32, 32, 73, 73, 79, 79, 108, 108, 118, 118, 151, 151, 156, 156, 171, 171, 185, 185, 236, 236, 239, 239, 314, 314, 316, 316, 484, 484, 503, 503], "q = (1/2, 1/2, 0)": [42, 42, 48, 48, 56, 56, 74, 74, 101, 101, 134, 134, 141, 141, 152, 152, 171, 171, 335, 335, 336, 336, 374, 374, 380, 380, 451, 451, 461, 461], "q = (1/2, 0, 0)": [42, 42, 43, 43, 56, 56, 82, 82, 97, 97, 132, 132, 142, 142, 156, 156, 168, 168, 335, 335, 336, 336, 376, 376, 379, 379, 454, 454, 459, 459], "q = (1/2, 1/2, 1/2)": [44, 44, 61, 61, 86, 86, 104, 104, 122, 122, 152, 152, 155, 155, 175, 175, 182, 182, 235, 235, 240, 240, 314, 314, 316, 316, 488, 488, 499, 499]}, "dispersion_cm-1": {"(ζ, 0, 0)": {"ζ = 0": [0, 0, 0, 17, 30, 37, 41, 47, 64, 71, 78, 82, 118, 124, 135, 148, 164, 255, 264, 277, 283, 338, 391, 391, 428, 433, 438, 468, 481, 546], "ζ = 1/4*": [26, 36, 37, 38, 52, 53, 57, 74, 82, 109, 117, 118, 124, 136, 143, 145, 152, 192, 290, 312, 315, 333, 356, 400, 420, 426, 432, 461, 475, 492], "ζ = 1/2": [42, 42, 43, 43, 56, 56, 82, 82, 97, 97, 132, 132, 142, 142, 156, 156, 168, 168, 335, 335, 336, 336, 376, 376, 379, 379, 454, 454, 459, 459]}, "(0, ζ, 0)": {"ζ = 0": [0, 0, 0, 17, 30, 41, 47, 62, 64, 68, 78, 82, 95, 124, 147, 164, 229, 242, 264, 272, 277, 283, 388, 391, 427, 428, 433, 438, 544, 546], "ζ = 1/4*": [9, 13, 16, 25, 30, 42, 45, 64, 68, 71, 76, 82, 92, 117, 150, 162, 230, 240, 266, 271, 278, 282, 388, 391, 427, 428, 433, 437, 545, 546], "ζ = 1/2": [13, 13, 22, 22, 43, 43, 51, 51, 68, 68, 86, 86, 99, 99, 157, 157, 234, 234, 269, 269, 280, 280, 390, 390, 427, 427, 435, 435, 546, 546]}, "(0, 0, ζ)": {"ζ = 0": [0, 0, 0, 17, 30, 37, 41, 62, 64, 71, 78, 82, 118, 124, 147, 164, 204, 229, 264, 272, 277, 388, 391, 391, 428, 432, 433, 438, 481, 546], "ζ = 1/4*": [33, 34, 41, 42, 51, 52, 72, 73, 86, 86, 107, 126, 131, 142, 146, 150, 156, 195, 280, 295, 357, 368, 380, 395, 398, 421, 426, 436, 469, 486], "ζ = 1/2": [31, 31, 44, 44, 57, 57, 81, 81, 86, 86, 136, 136, 141, 141, 166, 166, 171, 171, 330, 330, 332, 332, 408, 408, 413, 413, 424, 424, 425, 425]}}, "density_of_states": {"bin_width_cm-1": 40, "percent_of_modes": [5, 17, 13, 16, 8, 1, 5, 4, 9, 5, 6, 6, 5, 0]}, "mean_frequency_cm-1": 214, "mean_frequency_by_element_cm-1": {"Bi": 92, "O": 368, "S": 151}, "debye_temperature_of_the_mean_frequency_K": 411, "widest_gap_cm-1": 0, "zero_point_energy_meV_per_atom": 39.8, "vibrational_free_energy_meV_per_atom": {"50 K": 39, "100 K": 34, "200 K": 14, "298 K": -15, "600 K": -147, "1000 K": -380}, "vibrational_entropy_J_per_K_mol_atoms": {"50 K": 5.5, "100 K": 13.0, "200 K": 24.6, "298 K": 33.0, "600 K": 49.4, "1000 K": 61.9}, "isochoric_heat_capacity_J_per_K_mol_atoms": {"50 K": 8.0, "100 K": 13.8, "200 K": 19.7, "298 K": 22.2, "600 K": 24.2, "1000 K": 24.7}, "isochoric_specific_heat_at_298_K_J_per_g_K": 0.23, "mean_on_site_force_constant_N_per_m": {"Bi": 147, "O": 136, "S": 52}, "rms_displacement_along_one_axis_at_298_K_Å": {"Bi": 0.105, "O": 0.091, "S": 0.14}, "rms_displacement_along_one_axis_at_0_K_Å": {"Bi": 0.035, "O": 0.057, "S": 0.065}, "rms_displacement_by_axis_at_298_K_Å": {"Bi": {"a": 0.106, "b": 0.096, "c": 0.112}, "O": {"a": 0.089, "b": 0.095, "c": 0.088}, "S": {"a": 0.141, "b": 0.158, "c": 0.117}}}, "structure": {"cell": {"a": 3.92, "b": 11.964, "c": 3.849}, "sites": [["Bi", "4g", 0.1111, 0.3556, 0], ["O", "4g", 0.4232, 0.7486, 0], ["S", "2a", 0, 0, 0]], "relaxed_in": "r²SCAN", "starting_structure": "a calculated one from the Materials Project"}, "ground_state": {"method": "r²SCAN", "program": "dft", "energy_above_hull_meV_per_atom": 0, "magnetic_order": "none"}, "notes_on_the_results": {"notes": ["For the interpolation, each force constant, apart from the dipoles' part, which is summed by Ewald's method, is shared among its pair's periodic images, with weights that fall as the seventh power of their distance, and the shares are then adjusted to meet Born and Huang's conditions of rotational invariance and zero stress. That leaves the modes at the superlattice's own wavevectors as they were calculated.", "Calculated apart, the lowest mode is 27 cm⁻¹ at q = (1/5, 0, 0), where the interpolation gives 20, and 21 cm⁻¹ at q = (0, 0, 1/6), where the interpolation gives 23.", "The optical frequencies at Γ are without the shift of the longitudinal modes, which takes none above the highest.", "The zone's boundary is listed only where a wave doubles the cell. The softest mode there has 95% of its kinetic energy on Bi, and moves the atoms mostly along c. Bi moves furthest.", "The spectrum has no gap wider than 6 cm⁻¹.", "The dispersion's lines are in the reciprocal axes of the conventional cell, and run from Γ up to the wave that doubles the primitive cell. A point with * is interpolated, which is least sure for the lowest branches, and can make a real mode imaginary, or an imaginary one real. At ζ = 0 the longitudinal modes have their shift for that direction."]}, "run_times": {"this_property": ["r²SCAN single point, 14 runs (10 atoms): from 11 s (120 k-points) to 70 s (128 k-points) on 4 vCPUs, summing to 8.6 min.", "r²SCAN single point, 59 runs: from 14 s (20 atoms, 64 k-points) to 1.9 min (60 atoms, 20 k-points) on 16 vCPUs (AMD EPYC), summing to 36 min.", "r²SCAN DFPT permittivity and Born charges with their ground state (10 atoms, 100 k-points, further k-points of its own for the field's response): 39 s on 16 vCPUs (AMD EPYC).", "phonopy, phonon spectrum and thermal properties from given force constants (10 atoms): 3 s on 4 vCPUs (AMD EPYC).", "phonopy, phonon spectrum and thermal properties from given force constants (10 atoms): 12 s on 1 vCPU (Intel Xeon).", "phonopy, phonon density of states from given force constants (10 atoms): 3 s on 1 vCPU (Intel Xeon).", "phonopy, phonon dispersion from given force constants (10 atoms): 1 s on 1 vCPU (Intel Xeon).", "Together these used 10 vCPU-hours."]}}